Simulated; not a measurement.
{"formula": "PtP2S6", "space_group": "C2", "property": "point defect", "of": {"defect": "As on S's site", "site": ["S", "4c", 0.2372, 0.1596, 0.2427]}, "method": {"name": "HSE06 supercell at one k-point, with the atoms held where r²SCAN+rVV10 left them after a search in PBEsol, and corrected for its size", "program": "VASP 6.6.1, with our DFT code for the band gap and the permittivities, and pydefect 0.10.1 for the correction"}, "notes": ["Charges from +1 to −3 were calculated, in a supercell of 54 atoms whose images lie 10.0 Å apart. There, at one mean-value k-point, away from Γ, VASP relaxed 20 defect structures with PBEsol, and then, with r²SCAN+rVV10, the best at each charge that the defect held. A relaxation stops, often at its first step in the second functional, once it is predicted to gain under 4 meV more in the first or 8 meV in the second, and that gain is counted. One that runs out of steps may have up to 50 meV left. The size correction (after Kumagai and Oba) uses a static permittivity of 5.3 to 11.5 by axis. Of three sites it is on the one that is lowest at a charge of −1, by 0.12 and 0.15 eV in PBEsol. Its other charges were started only there, and on another site its levels may differ.", "This method has missed carriers that trap themselves on low-spin Co in its oxides, so it may miss one on Pt here, and a level near a band edge may in truth be deeper.", "Only the nearest neighbours are listed, so longer bonds may be left out.", "The remaining notes are on the crystal's structure and ground state.", "The gap in r²SCAN+rVV10 is typically 20 to 30% too narrow, by our tests."], "caution": "Some of these results are doubtful; see the notes after them.", "structure": {"cell": {"a": 5.784, "b": 10.016, "c": 6.705, "beta": 106.22}, "sites": [["Pt", "2a", 0, 0, 0], ["P", "4c", 0.0548, 0.6667, 0.1679], ["S", "4c", 0.2378, 0.8411, 0.2447], ["S", "4c", 0.2372, 0.1596, 0.2427], ["S", "4c", 0.2398, -0.0002, 0.7568]], "relaxed_in": "r²SCAN+rVV10", "starting_structure": "a calculated one from the Alexandria database"}, "values": {"host_band_gap_eV": 1.91, "stable_charges": null, "transition_levels": [{"charges": "+1/0", "above_valence_band_eV": 0.47, "below_conduction_band_eV": 1.44}, {"charges": "0/-3", "above_valence_band_eV": null, "below_conduction_band_eV": null}]}, "ground_state": {"method": "r²SCAN+rVV10", "program": "our DFT code", "energy_above_hull_meV_per_atom": 8, "magnetic_order": "none"}, "notes_on_the_results": {"notes": ["VASP then ran HSE06 on five of the defect's structures and on the perfect cell, with the atoms held. Those are the states that were stable in r²SCAN or might become so, and the hybrid hasn't tested any other charge. The valence-band top is the perfect cell's highest level, moved by r²SCAN's step from its k-point to the true top, and the gap of 1.9 eV is HSE06's by our DFT code. These values leave out spin–orbit coupling, which narrows the ground state's gap by 0.06 eV.", "The study in r²SCAN has these doubts. The closed shell at a charge of −1 came out unstable beside a stable open one, from whose structure it wasn't started. So a lower form or spin of it may have been missed, and its energy and levels aren't settled. The hybrid ran only on its structures, so a level beside a charge of −1 isn't settled here either.", "As the Fermi level rises through the gap, the defect's charge seems to go from +1 to 0, then −3. (+1/0) lies 0.47 eV above the valence-band top and 1.44 eV below the conduction-band bottom. (0/−3) isn't settled, and came out 1.57 eV above the valence-band top and 0.34 eV below the conduction-band bottom. It takes more than one electron at once (negative U), and there the charge −1 lies 0.12 eV higher and −2 lies 0.08 eV higher.", "Counting from the valence-band top, the study from r²SCAN+rVV10's energies, in the same gap, has (+1/0) at 0.51 eV; (0/−3) at 1.61 eV. Not all of that study's levels are settled.", "At a charge of 0, with one unpaired electron and 66% of the atoms' spin on one As, it has 1 P at 2.34 Å and 1 Pt at 2.48 Å, where S had 1 P at 2.04 Å and 1 Pt at 2.42 Å, and lies 0.3 Å off the site. At a charge of −3, it has 1 P at 2.31 Å, 1 Pt at 2.62 Å and 1 S at 2.67 Å, where S had 1 P at 2.04 Å and 1 Pt at 2.42 Å, and lies 0.5 Å off the site, and one S atom has moved 0.8 Å towards the defect's site. At a charge of +1, it has 1 Pt at 2.44 Å, 2 S at 2.51 to 2.64 Å and 1 P at 2.87 Å, where S had 1 P at 2.04 Å and 1 Pt at 2.42 Å, and lies 1.0 Å off the site."], "on_the_method": {"known_error": "Only two deep acceptors' levels were checked, which were 0.06 and 0.13 eV deeper than measured."}}, "run_times": {"this_property": ["Our DFT code, r²SCAN single point, 2 runs (9 atoms): 7 s (48 k-points) and 19 s (192 k-points) on 4 vCPUs (AMD EPYC).", "Our DFT code, r²SCAN single point with band energies, 3 runs (9 atoms, 48 k-points): from 9 s (bands at 10 k-points) to 23 s (bands at 120 k-points) on 4 vCPUs (AMD EPYC), summing to 44 s.", "Our DFT code, HSE06 single point with band energies (9 atoms, 100 k-points, bands at 8 k-points): 1.9 min on 16 vCPUs (Intel Xeon).", "Our DFT code, r²SCAN single point with band energies (9 atoms, 100 k-points, bands at 4 k-points): 11 s on 4 vCPUs (Intel Xeon).", "Our DFT code, r²SCAN DFPT Γ-point phonons, permittivity and Born charges with their ground state (9 atoms, 108 k-points, further k-points of its own for the field's response): 54 s on 16 vCPUs (Intel Xeon).", "pydefect, finite-size charge corrections, 25 runs: 2 to 5 s each on 4 vCPUs, summing to 70 s.", "Its runs, timed or not, include those on the perfect crystal, and the semilocal search for the defect's structures."]}}